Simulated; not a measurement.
{"formula": "Ca2NF", "space_group": "Fd-3m", "property": "point defect", "of": {"defect": "S on F's site"}, "method": {"name": "r²SCAN supercell at one k-point, searched from several starting structures in PBEsol, corrected for its size, and set against HSE06's band edges", "program": "VASP 6.6.1, with our DFT code for the band edges and the permittivity, and pydefect 0.10.1 for the correction", "known_error": "Twenty-four acceptors' levels were 0.26 eV from measured ones on average, and mostly too deep, and localised holes were up to 0.8 eV too deep; formation energies were 0.5 eV off for Schottky and Frenkel pairs, nearly all in halides, and a like calculation of neutral oxygen vacancies was 0.8 eV off."}, "notes": ["Charges from +1 to −1 were calculated, in a supercell of 64 atoms whose images lie 9.9 Å apart. There, at one mean-value k-point, away from Γ, VASP relaxed eight defect structures with PBEsol, and then, with r²SCAN, the best at each charge that the defect held. A relaxation stops, often at its first step in the second functional, once it is predicted to gain under 4 meV more in the first or 8 meV in the second, and that gain is counted. One that runs out of steps may have up to 50 meV left. The size correction (after Kumagai and Oba) uses a static permittivity of 17.0.", "The remaining notes are on the crystal's structure and ground state.", "The gap in r²SCAN is typically 20 to 30% too narrow, by our tests."], "caution": "Some of these results are doubtful; see the notes after them.", "values": {"host_band_gap_eV": 3.0, "stable_charges": [0, -1], "further_charges_may_be_stable": true, "transition_levels": [{"charges": "0/-1", "above_valence_band_eV": 0.78, "below_conduction_band_eV": 2.21, "kind": "hole localised at the defect"}], "formation_energy_with_fermi_level_at_valence_band_top_eV": {"0": 1.59, "-1": 2.37}, "formation_energy_with_fermi_level_in_mid_gap_eV": 0.88, "growth_for_these_energies": {"favours_the_defect": "most", "chemical_potentials_from_elements_at_0_K_eV": {"S": -4.02, "F": -6.21}, "in_equilibrium_with": ["N₂ gas at 1000 K and 1 bar", "solid Ca₃N₂ from the Materials Project", "solid CaS from the Materials Project"]}, "unpaired_electrons": {"0": 1, "-1": 0}, "capture_of_a_carrier": {"charge_before": 0, "captures": "electron", "zero_phonon_line_eV": 2.21, "relaxation_energy_eV": 0.6, "mean_phonon_energy_meV": 52, "huang_rhys_factor": 11.5, "classical_barrier_to_nonradiative_capture_eV": 1.08, "emission_peak_if_radiative_eV": 1.61, "emission_width_at_300_K_eV": 0.48}}, "structure": {"origin_choice": 2, "cell": {"a": 9.93}, "sites": [["Ca", "32e", 0.2396, 0.2396, 0.2396], ["N", "16c", 0, 0, 0], ["F", "16d", 0.5, 0.5, 0.5]], "relaxed_in": "r²SCAN", "starting_structure": "a calculated one from the Open Quantum Materials Database"}, "ground_state": {"method": "r²SCAN", "program": "our DFT code", "energy_above_hull_meV_per_atom": 0, "magnetic_order": "none"}, "notes_on_the_results": {"notes": ["Aligned by the mean electrostatic potential, HSE06's valence-band top lies 0.48 eV below r²SCAN's, and its conduction-band bottom 0.24 eV above r²SCAN's, whose gap is 2.27 eV with the supercell's settings. Unless it is said below, a deep level stays put while those edges move, so its depth changes by that edge's shift.", "At the level (0/−1) the hole is localised on a single N (one with 6 Ca neighbours). Its energy is taken from the orbital that it empties, in the distorted cell with that orbital filled, since r²SCAN would spread it out, and moves with the valence-band top from r²SCAN to HSE06. It isn't known whether the defect can turn positive, since no starting structure put a second hole into the first one's distortion.", "At a charge of −1, it has 6 Ca at 2.67 Å, where F had 6 Ca at 2.59 Å. At a charge of 0 the defect has the localised hole. 52% of its orbital is on one N, with 16% in all on two more N nearby. The first N's 6 bonds to Ca, of 2.32 to 2.40 Å, lengthen by between 0.03 and 0.08 Å.", "At a charge of 0 the defect can capture an electron from the conduction-band bottom, which frees 2.21 eV. The atoms then move, by 1.2 amu^½ Å in mass-weighted distance, and give 0.60 eV to phonons, so the emission peaks at 1.61 eV. Of that relaxation, 0.34 eV is the correction for the cell's size, mostly for the ions' polarisation beyond it. The motion and its forces are only those within the cell. By the forces that set off that motion, the phonons' mean energy is 52 meV, and so the Huang–Rhys factor is 11. That makes the band 0.42 eV wide at half its height in the cold, and 0.48 eV at 300 K. The two states' parabolas cross 1.1 eV up, which is the classical barrier to capture without light. Any error in HSE06's gap passes into these energies. Stiff modes rule the phonons' mean energy, so the Huang–Rhys factor is a lower bound. In our tests in GaN, this method's emission peaks were 0.15 to 0.9 eV too low.", "By this method a hole also traps itself in the perfect crystal, by 0.51 eV, so no more than the rest of its depth binds it to the defect.", "F₂ and N₂ are taken as no richer than at 1000 K and 1 bar, and all else is at 0 K. With the Fermi level less than 0.62 eV below the conduction-band bottom its energy is below zero, so it would form until it had pushed the Fermi level back.", "Only the nearest neighbours are listed, so longer bonds may be left out. HSE06 often makes so wide a gap too narrow, by a few tenths of an eV or, in the widest, by over 2 eV, so levels may lie further from one edge or both than is given, and one just inside the true gap may be missed. The edges' error also passes into the formation energies of charged states, and of those with a shallow or localised carrier.", "Another form of this crystal is 4 meV per atom lower, so this one may be unstable to a distortion that this supercell can't hold."]}, "run_times": {"this_property": ["Our DFT code, r²SCAN single point (16 atoms, 4×4×4 k-mesh): 9 s on 4 vCPUs (AMD EPYC).", "Our DFT code, HSE06 single point (16 atoms, 4×4×4 k-mesh): 20 s on 16 vCPUs (AMD EPYC).", "Our DFT code, r²SCAN single point with band energies (16 atoms, 4×4×4 k-mesh, bands at 4 k-points): 9 s on 4 vCPUs (AMD EPYC).", "Our DFT code, r²SCAN DFPT Γ-point phonons, permittivity and Born charges with their ground state (16 atoms, 4×4×4 k-mesh, further k-points of its own for the field's response): 19 s on 16 vCPUs (AMD EPYC).", "pydefect, finite-size charge corrections, 13 runs: 2 to 5 s each on 4 vCPUs, summing to 32 s.", "Its runs, timed or not, include those on the perfect crystal, and any on an element, but not those behind its hull of competing phases."]}}